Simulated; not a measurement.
{"formula": "SrZnCr(PO4)2", "space_group": "P-1", "property": "electric field gradients and quadrupole couplings", "method": {"name": "r²SCAN+U (U = 1 eV on Cr)", "program": "dft", "known_error": "In our tests on 74 crystals, none a known magnet or with a U, 83 quadrupole couplings lay typically 10% from the measured ones, but small ones can be far off, and in four salts with nearly degenerate d orbitals Fe's Mössbauer splittings were mostly 1.6 to 3 times too large."}, "notes": ["The gradients are for atoms at rest. Vzz is the tensor's principal value of largest size. A coupling is the size of eQVzz/h, for the isotope's tabulated quadrupole moment Q (Stone, IAEA, INDC(NDS)-0833, 2021). A site's number counts its element's sites in the structure's order.", "The gradients are those of the magnetic state, whose order, uneven filling of the orbitals or slight distortion can give a site a gradient or an asymmetry that the structure's symmetry forbids. Where it makes a site's atoms differ, the largest is given. An NQR line leaves out the hyperfine field of that order, which would split it.", "The remaining notes are on the crystal's structure and ground state.", "In our tests on oxides, the gap in r²SCAN with a U missed measured ones by 0.5 eV on average, and was about as often too wide as too narrow.", "r²SCAN+U can choose the wrong magnetic order, or give one to a crystal that really has none."], "caution": "Some of these results are doubtful; see the notes after them.", "structure": {"cell": {"a": 5.584, "b": 6.712, "c": 9.273, "alpha": 109.19, "beta": 102.65, "gamma": 98.8}, "sites": [["Sr", "2i", 0.2447, 0.2029, 0.4434], ["Zn", "2i", 0.5043, 0.4006, 0.1383], ["Cr", "2i", 0.1325, 0.8477, 0.0424], ["P", "2i", 0.1104, 0.5809, 0.2667], ["P", "2i", 0.3389, 0.0215, 0.794], ["O", "2i", 0.1195, 0.9254, 0.847], ["O", "2i", 0.1403, 0.415, 0.1096], ["O", "2i", 0.1555, 0.8039, 0.2534], ["O", "2i", 0.1559, 0.4781, 0.7128], ["O", "2i", 0.2444, 0.991, 0.6209], ["O", "2i", 0.3135, 0.5673, 0.4006], ["O", "2i", 0.4468, 0.1024, 0.1798], ["O", "2i", 0.4561, 0.2649, 0.9046]], "relaxed_in": "r²SCAN+U (U = 1 eV on Cr)", "starting_structure": "a calculated one from the Materials Project"}, "values": {"sites": {"Sr": {"Vzz_1e21_V_per_m2": -7.02, "asymmetry": 0.81, "isotope": "87Sr", "quadrupole_coupling_size_MHz": 51.7, "highest_NQR_line_MHz": 8.14}, "Zn": {"Vzz_1e21_V_per_m2": -6.51, "asymmetry": 0.28, "Vzz_axis": "towards a neighbouring O", "isotope": "67Zn", "quadrupole_coupling_size_MHz": 19.2, "highest_NQR_line_MHz": 5.67}, "Cr": {"Vzz_1e21_V_per_m2": -2.6, "asymmetry": 0.99, "isotope": "53Cr", "quadrupole_coupling_size_MHz": 9.43, "highest_NQR_line_MHz": 5.44}, "P1": {"Vzz_1e21_V_per_m2": 2.47, "asymmetry": 0.97}, "P2": {"Vzz_1e21_V_per_m2": -2.8, "asymmetry": 0.29}, "O1": {"Vzz_1e21_V_per_m2": 8.82, "asymmetry": 0.29, "isotope": "17O", "quadrupole_coupling_size_MHz": 5.46, "highest_NQR_line_MHz": 1.61}, "O2": {"Vzz_1e21_V_per_m2": -9.01, "asymmetry": 0.94, "isotope": "17O", "quadrupole_coupling_size_MHz": 5.58, "highest_NQR_line_MHz": 1.49}, "O3": {"Vzz_1e21_V_per_m2": 8.8, "asymmetry": 0.52, "isotope": "17O", "quadrupole_coupling_size_MHz": 5.45, "highest_NQR_line_MHz": 1.56}, "O4": {"Vzz_1e21_V_per_m2": 10.4, "asymmetry": 0.6, "isotope": "17O", "quadrupole_coupling_size_MHz": 6.43, "highest_NQR_line_MHz": 1.82}, "O5": {"Vzz_1e21_V_per_m2": 8.14, "asymmetry": 0.21, "isotope": "17O", "quadrupole_coupling_size_MHz": 5.04, "highest_NQR_line_MHz": 1.5}, "O6": {"Vzz_1e21_V_per_m2": 8.07, "asymmetry": 0.2, "isotope": "17O", "quadrupole_coupling_size_MHz": 5.0, "highest_NQR_line_MHz": 1.49}, "O7": {"Vzz_1e21_V_per_m2": 8.35, "asymmetry": 0.57, "isotope": "17O", "quadrupole_coupling_size_MHz": 5.17, "highest_NQR_line_MHz": 1.47}, "O8": {"Vzz_1e21_V_per_m2": 9.53, "asymmetry": 0.43, "isotope": "17O", "quadrupole_coupling_size_MHz": 5.9, "highest_NQR_line_MHz": 1.71}}}, "ground_state": {"method": "r²SCAN+U", "program": "dft", "energy_above_hull_meV_per_atom": 37, "magnetic_order": "antiferromagnetic"}, "notes_on_the_results": {"notes": ["Where the asymmetry is near 1, Vzz's sign and axis say little.", "The remaining notes are on the crystal's structure and ground state.", "The electrons with a U may settle in several states, and this is the lowest that a search found in this cell."]}, "run_times": {"this_property": ["r²SCAN+U single point with electric field gradients (26 atoms, 140 k-points, spin-polarised): 81 s on 16 vCPUs (AMD EPYC)."]}}